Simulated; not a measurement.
{"material": "amorphous Y₀.₆Al₀.₄O₁.₅ on SiGe", "family": "amorphous insulators on silicon, germanium and other cubic channels", "design": {"channel": "SiGe", "host": "Y", "guest": "Al", "share": 0.4, "nitrogen": 0}, "what": "one periodic stack of amorphous Y₀.₆Al₀.₄O₁.₅ and SiGe(001), with two interfaces", "formula": "Al20Y30Ge44O91Si44", "method": "A stack is periodic, with two abrupt interfaces on SiGe(001), and has no native oxide, interlayer, hydrogen or fixed charge. The insulator has just enough extra anions to take the electrons of the faces' cut bonds. The channel is an unstrained, ordered cell of eight atoms, and not a random alloy. The insulator was melted and quenched between the faces by the learned potential PET-MAD, with every mass set to 25 u, under restraints that keep the channel whole, its back bonds free of anions, the anions apart and the film unpolarised. Then r²SCAN relaxed it for up to about eight steps at one k-point, with the channel's inner planes held, and lined up the two sides by the potentials at their atoms. The insulator's edges are medians over 6 cells of the glass alone, which PET-MAD quenched and r²SCAN relaxed. They are from PBE0 with 1/ε∞ of exact exchange, in one snapshot of PET-MAD's zero-point and 300 K vibrations. The channel's edges are HSE06's at r²SCAN's lattice, with the valence edge raised as spin–orbit coupling raises r²SCAN's. The code is our DFT code, but for the channel's lattice and spin–orbit shift and the glass's ε∞, which are VASP's.", "check_against_measurements": {"summary": "This method failed its check, against internal photoemission from one group on 12 channels and photoemission from seven groups on silicon. Between channels, a change in the insulator's conduction edge over the channel's valence edge was 0.68 eV off (root mean square), where 0.5 was allowed and predicting no change gives 0.70. A change of insulator was 0.69 eV off for electrons, against 0.64, and 0.87 for holes, against 0.92. Without silica, both were about twice as far off as predicting no change. Against internal photoemission, the conduction edges of insulators other than silica lay 0.5 eV too low on silicon, on average, and 0.5 eV too high on germanium. Barriers for holes were 0.7 eV too high on average, and Al₂O₃'s and HfO₂'s on silicon 0.9 to 2.3 eV too high. Nine of the alloy channels weren't compared, SiGe among them. The channel's gap, which the barrier for electrons subtracts, is unchecked, as are the density, the permittivity and the bonds.", "properties": {}}, "caveats": ["The potential feels no long-range field, and it sets where the ions near the interface end up, and so the interface's dipole. Melting eight pairs again in r²SCAN moved their mean barriers by up to 0.7 eV, and the standard errors leave that out.", "A stack has a gap if r²SCAN gives it over 0.3 eV at its one k-point. The others are averaged in, and the mean is unsound if they are the majority.", "By our own rule, a cell is partly crystallised if its cations' strongest Bragg peak is over half a perfect crystal's. Glassy ones have 0.15 to 0.4 of it, and some lie between.", "The hybrid's gaps of these glasses can miss those of real films by about 2 eV either way. Silica's is 9.9 eV against a measured 8.9 (Afanas'ev and Stesmans, 2000)."], "this_stack": {"electron_barrier_ev": 2.05, "hole_barrier_ev": 3.273, "r2scan_gap_at_one_k_point_ev": 0.898}, "mean_of_all_stacks": {"electron_barrier_ev": 2.081, "hole_barrier_ev": 3.243, "percent_with_a_gap": 100.0}, "partly_crystallised": false, "strongest_bragg_peak_of_the_cations": 0.215, "mean_atom_of_the_channel_faces": {"bonds_to_insulator_anions": 2.125, "bonds_to_insulator_cations": 0.0, "bonds_along_the_face": 0.0, "share_with_under_four_bonds": 0.0}, "largest_force_left_ev_angstrom": 0.116, "quench_ps": 13.8, "structure_from_learned_potential": {"lattice_angstrom": [[11.106, 0.0, 0.0], [0.0, 11.106, 0.0], [0.0, 0.0, 31.338]], "sites_fractional": [["Si", 0.0333, 0.0154, 0.445], ["Ge", 0.2418, 0.2327, 0.4396], ["Si", 0.9902, 0.4699, 0.4423], ["Ge", 0.2877, 0.7686, 0.4415], ["Si", 0.4906, 0.993, 0.44], ["Ge", 0.7696, 0.2621, 0.4459], ["Si", 0.5384, 0.5264, 0.4451], ["Ge", 0.7347, 0.7563, 0.4403], ["Si", 0.1244, 0.3729, 0.3968], ["Ge", 0.3827, 0.1239, 0.395], ["Si", 0.1281, 0.8728, 0.4006], ["Ge", 0.3913, 0.6193, 0.3985], ["Si", 0.6315, 0.3797, 0.4007], ["Ge", 0.8861, 0.1193, 0.4017], ["Si", 0.6212, 0.884, 0.3947], ["Ge", 0.8845, 0.6251, 0.4027], ["Si", 0.0024, 0.2472, 0.3545], ["Ge", 0.2466, 0.9998, 0.3538], ["Si", 0.0051, 0.7492, 0.3564], ["Ge", 0.2503, 0.5022, 0.3552], ["Si", 0.508, 0.2554, 0.3552], ["Ge", 0.7529, 0.0063, 0.3546], ["Si", 0.5044, 0.751, 0.353], ["Ge", 0.7525, 0.5052, 0.3554], ["Si", 0.1223, 0.125, 0.3101], ["Ge", 0.3778, 0.375, 0.3101], ["Si", 0.1223, 0.625, 0.3101], ["Ge", 0.3778, 0.875, 0.3101], ["Si", 0.6223, 0.125, 0.3101], ["Ge", 0.8778, 0.375, 0.3101], ["Si", 0.6223, 0.625, 0.3101], ["Ge", 0.8778, 0.875, 0.3101], ["Si", 0.0027, 0.0, 0.2658], ["Ge", 0.2472, 0.25, 0.2658], ["Si", 0.0027, 0.5, 0.2658], ["Ge", 0.2472, 0.75, 0.2658], ["Si", 0.5027, 0.0, 0.2658], ["Ge", 0.7472, 0.25, 0.2658], ["Si", 0.5027, 0.5, 0.2658], ["Ge", 0.7472, 0.75, 0.2658], ["Si", 0.1223, 0.375, 0.2215], ["Ge", 0.3778, 0.125, 0.2215], ["Si", 0.1223, 0.875, 0.2215], ["Ge", 0.3778, 0.625, 0.2215], ["Si", 0.6223, 0.375, 0.2215], ["Ge", 0.8778, 0.125, 0.2215], ["Si", 0.6223, 0.875, 0.2215], ["Ge", 0.8778, 0.625, 0.2215], ["Si", 0.0027, 0.25, 0.1772], ["Ge", 0.2472, 0.0, 0.1772], ["Si", 0.0027, 0.75, 0.1772], ["Ge", 0.2472, 0.5, 0.1772], ["Si", 0.5027, 0.25, 0.1772], ["Ge", 0.7472, 0.0, 0.1772], ["Si", 0.5027, 0.75, 0.1772], ["Ge", 0.7472, 0.5, 0.1772], ["Si", 0.1223, 0.125, 0.1329], ["Ge", 0.3778, 0.375, 0.1329], ["Si", 0.1223, 0.625, 0.1329], ["Ge", 0.3778, 0.875, 0.1329], ["Si", 0.6223, 0.125, 0.1329], ["Ge", 0.8778, 0.375, 0.1329], ["Si", 0.6223, 0.625, 0.1329], ["Ge", 0.8778, 0.875, 0.1329], ["Si", 0.0093, 0.9909, 0.0899], ["Ge", 0.2497, 0.2522, 0.088], ["Si", 0.0015, 0.5052, 0.0851], ["Ge", 0.2558, 0.743, 0.0863], ["Si", 0.5039, 0.9966, 0.0884], ["Ge", 0.7428, 0.2576, 0.0871], ["Si", 0.5024, 0.5017, 0.0846], ["Ge", 0.7523, 0.7479, 0.086], ["Si", 0.1345, 0.3861, 0.0429], ["Ge", 0.3846, 0.1257, 0.0441], ["Si", 0.1304, 0.8715, 0.0427], ["Ge", 0.388, 0.6312, 0.037], ["Si", 0.6243, 0.3828, 0.0356], ["Ge", 0.8865, 0.1248, 0.0518], ["Si", 0.6178, 0.868, 0.043], ["Ge", 0.8913, 0.6426, 0.0345], ["Si", 0.0269, 0.2304, 0.01], ["Ge", 0.2398, 0.0158, 0.9988], ["Si", 0.0453, 0.7544, 0.9867], ["Ge", 0.2343, 0.5222, 0.9834], ["Si", 0.5227, 0.2228, 0.9971], ["Ge", 0.7423, 0.0215, 0.0058], ["Si", 0.5324, 0.7502, 0.9825], ["Ge", 0.7467, 0.5348, 0.9862], ["O", 0.5025, 0.5349, 0.836], ["Al", 0.5687, 0.6888, 0.6184], ["O", 0.8465, 0.2239, 0.8904], ["O", 0.5988, 0.1123, 0.7349], ["Y", 0.9272, 0.0582, 0.7648], ["O", 0.7183, 0.6244, 0.6367], ["Y", 0.8189, 0.6183, 0.8674], ["Y", 0.4887, 0.5798, 0.9088], ["Al", 0.8149, 0.6924, 0.6731], ["O", 0.2836, 0.7111, 0.4942], ["O", 0.3301, 0.6488, 0.7084], ["O", 0.9762, 0.4146, 0.7706], ["O", 0.5215, 0.0736, 0.4805], ["O", 0.2961, 0.2542, 0.4921], ["Al", 0.1129, 0.1372, 0.8507], ["Y", 0.0985, 0.5559, 0.8149], ["Al", 0.9243, 0.467, 0.7211], ["O", 0.2778, 0.9859, 0.945], ["O", 0.8038, 0.9964, 0.9507], ["Al", 0.4812, 0.2503, 0.7203], ["O", 0.2213, 0.6619, 0.8584], ["O", 0.7539, 0.4714, 0.5473], ["O", 0.0459, 0.0035, 0.8687], ["O", 0.8582, 0.2412, 0.6024], ["Y", 0.9148, 0.3582, 0.5418], ["O", 0.357, 0.4839, 0.9449], ["Y", 0.4307, 0.9122, 0.9102], ["Y", 0.6537, 0.2017, 0.9084], ["Y", 0.0467, 0.0646, 0.5697], ["O", 0.6142, 0.3288, 0.7404], ["O", 0.4823, 0.7631, 0.8636], ["Y", 0.0994, 0.8151, 0.8803], ["Al", 0.2322, 0.3104, 0.5413], ["O", 0.8517, 0.1152, 0.6999], ["Y", 0.9149, 0.9443, 0.6635], ["Al", 0.732, 0.2238, 0.7234], ["O", 0.5557, 0.5754, 0.7481], ["O", 0.1168, 0.1272, 0.9854], ["O", 0.391, 0.3336, 0.8584], ["O", 0.0515, 0.4986, 0.4869], ["O", 0.9365, 0.2541, 0.9697], ["O", 0.7928, 0.1945, 0.7754], ["O", 0.5088, 0.588, 0.6568], ["Al", 0.5589, 0.1515, 0.7908], ["O", 0.6118, 0.6536, 0.4592], ["Y", 0.3121, 0.8413, 0.6063], ["O", 0.2406, 0.8862, 0.6699], ["O", 0.0628, 0.6621, 0.7572], ["O", 0.8895, 0.3708, 0.456], ["Y", 0.2222, 0.0657, 0.697], ["Y", 0.9693, 0.2542, 0.6658], ["Al", 0.4506, 0.6948, 0.7441], ["Al", 0.3212, 0.2799, 0.8127], ["O", 0.5986, 0.1693, 0.5809], ["O", 0.2563, 0.974, 0.7586], ["Y", 0.885, 0.7577, 0.7663], ["O", 0.614, 0.0059, 0.8881], ["O", 0.9935, 0.5158, 0.5787], ["Al", 0.3762, 0.5269, 0.6772], ["O", 0.136, 0.6507, 0.9679], ["Y", 0.6393, 0.8696, 0.8236], ["O", 0.7202, 0.6886, 0.8058], ["Al", 0.62, 0.5665, 0.7989], ["O", 0.2531, 0.4664, 0.5484], ["O", 0.4589, 0.2269, 0.95], ["O", 0.092, 0.2062, 0.7243], ["O", 0.0294, 0.4456, 0.68], ["O", 0.64, 0.2621, 0.6599], ["O", 0.0087, 0.9054, 0.726], ["Y", 0.8273, 0.6358, 0.5743], ["O", 0.6122, 0.2367, 0.8358], ["O", 0.3398, 0.7286, 0.783], ["O", 0.7255, 0.0238, 0.6369], ["O", 0.43, 0.663, 0.5808], ["O", 0.8227, 0.3541, 0.7027], ["Al", 0.5537, 0.3851, 0.8496], ["O", 0.8313, 0.5958, 0.7174], ["O", 0.7113, 0.4585, 0.8246], ["O", 0.2173, 0.9757, 0.5628], ["O", 0.0842, 0.2487, 0.5457], ["Al", 0.3426, 0.7437, 0.8374], ["O", 0.4211, 0.231, 0.7733], ["O", 0.9402, 0.7271, 0.6411], ["Y", 0.9777, 0.0832, 0.9297], ["O", 0.7766, 0.8286, 0.6974], ["Y", 0.2956, 0.3059, 0.9202], ["O", 0.6496, 0.7403, 0.5667], ["Al", 0.3293, 0.0002, 0.8075], ["O", 0.9509, 0.7291, 0.5281], ["Y", 0.1269, 0.6311, 0.531], ["Y", 0.4917, 0.7371, 0.52], ["Al", 0.7181, 0.1792, 0.6206], ["Al", 0.7063, 0.9075, 0.9193], ["O", 0.1131, 0.2279, 0.8961], ["Al", 0.8886, 0.8693, 0.5177], ["Y", 0.8403, 0.3129, 0.8254], ["O", 0.2597, 0.1358, 0.8286], ["O", 0.5968, 0.3994, 0.903], ["Y", 0.3654, 0.0683, 0.5294], ["O", 0.1478, 0.4189, 0.9478], ["O", 0.804, 0.9253, 0.7899], ["O", 0.3953, 0.1502, 0.6837], ["O", 0.6431, 0.1404, 0.9826], ["O", 0.9592, 0.467, 0.8568], ["O", 0.5022, 0.4714, 0.4903], ["O", 0.2878, 0.8952, 0.8496], ["Y", 0.0899, 0.5832, 0.6346], ["O", 0.4625, 0.9088, 0.5521], ["O", 0.4833, 0.4173, 0.5864], ["Y", 0.6034, 0.3554, 0.536], ["O", 0.7458, 0.2477, 0.501], ["O", 0.4892, 0.016, 0.8098], ["O", 0.4038, 0.8804, 0.4582], ["O", 0.7566, 0.8421, 0.4871], ["O", 0.9875, 0.9707, 0.4913], ["O", 0.1412, 0.1103, 0.4538], ["O", 0.5399, 0.8431, 0.6352], ["Y", 0.6491, 0.9422, 0.5802], ["Y", 0.9745, 0.3868, 0.9204], ["O", 0.5908, 0.8662, 0.954], ["O", 0.2776, 0.5003, 0.6349], ["Y", 0.4522, 0.259, 0.6261], ["O", 0.5381, 0.8247, 0.7443], ["O", 0.0239, 0.1951, 0.8087], ["O", 0.1849, 0.7049, 0.5914], ["O", 0.0554, 0.0804, 0.6402], ["O", 0.8636, 0.9494, 0.5657], ["O", 0.6189, 0.6332, 0.9657], ["O", 0.2053, 0.372, 0.7939], ["Y", 0.6393, 0.467, 0.6924], ["Al", 0.0844, 0.2973, 0.7698], ["Y", 0.6069, 0.9361, 0.6962], ["O", 0.4162, 0.7405, 0.9492], ["Y", 0.1967, 0.7917, 0.7331], ["O", 0.3257, 0.2158, 0.5737], ["O", 0.7505, 0.7992, 0.8837], ["O", 0.0156, 0.8387, 0.945], ["Al", 0.3599, 0.5176, 0.5866], ["O", 0.9739, 0.7143, 0.8384], ["O", 0.825, 0.5205, 0.9356], ["O", 0.4361, 0.383, 0.6895]]}, "structure_after_r2scan": {"lattice_angstrom": [[11.106, 0.0, 0.0], [0.0, 11.106, 0.0], [0.0, 0.0, 31.338]], "sites_fractional": [["Si", 0.0291, 0.0101, 0.4469], ["Ge", 0.2314, 0.2267, 0.4405], ["Si", 0.9812, 0.4672, 0.444], ["Ge", 0.2774, 0.7659, 0.4418], ["Si", 0.4819, 0.9895, 0.4423], ["Ge", 0.7619, 0.2603, 0.4463], ["Si", 0.5301, 0.5244, 0.4462], ["Ge", 0.7252, 0.7532, 0.4419], ["Si", 0.1169, 0.3699, 0.3985], ["Ge", 0.378, 0.1238, 0.3966], ["Si", 0.1225, 0.8707, 0.4008], ["Ge", 0.385, 0.6189, 0.3993], ["Si", 0.6251, 0.3776, 0.4017], ["Ge", 0.8825, 0.1185, 0.4036], ["Si", 0.6161, 0.8822, 0.3965], ["Ge", 0.8797, 0.6262, 0.4048], ["Si", 0.9985, 0.2448, 0.3546], ["Ge", 0.2448, 0.998, 0.3541], ["Si", 0.0011, 0.7471, 0.3563], ["Ge", 0.2466, 0.4982, 0.3557], ["Si", 0.5041, 0.2532, 0.3552], ["Ge", 0.7502, 0.0029, 0.3552], ["Si", 0.5015, 0.7491, 0.3536], ["Ge", 0.7502, 0.5027, 0.3562], ["Si", 0.1223, 0.125, 0.3101], ["Ge", 0.3778, 0.375, 0.3101], ["Si", 0.1223, 0.625, 0.3101], ["Ge", 0.3778, 0.875, 0.3101], ["Si", 0.6223, 0.125, 0.3101], ["Ge", 0.8778, 0.375, 0.3101], ["Si", 0.6223, 0.625, 0.3101], ["Ge", 0.8778, 0.875, 0.3101], ["Si", 0.0027, 0.0, 0.2658], ["Ge", 0.2472, 0.25, 0.2658], ["Si", 0.0027, 0.5, 0.2658], ["Ge", 0.2472, 0.75, 0.2658], ["Si", 0.5027, 0.0, 0.2658], ["Ge", 0.7472, 0.25, 0.2658], ["Si", 0.5027, 0.5, 0.2658], ["Ge", 0.7472, 0.75, 0.2658], ["Si", 0.1223, 0.375, 0.2215], ["Ge", 0.3778, 0.125, 0.2215], ["Si", 0.1223, 0.875, 0.2215], ["Ge", 0.3778, 0.625, 0.2215], ["Si", 0.6223, 0.375, 0.2215], ["Ge", 0.8778, 0.125, 0.2215], ["Si", 0.6223, 0.875, 0.2215], ["Ge", 0.8778, 0.625, 0.2215], ["Si", 0.0027, 0.25, 0.1772], ["Ge", 0.2472, 0.0, 0.1772], ["Si", 0.0027, 0.75, 0.1772], ["Ge", 0.2472, 0.5, 0.1772], ["Si", 0.5027, 0.25, 0.1772], ["Ge", 0.7472, 0.0, 0.1772], ["Si", 0.5027, 0.75, 0.1772], ["Ge", 0.7472, 0.5, 0.1772], ["Si", 0.1223, 0.125, 0.1329], ["Ge", 0.3778, 0.375, 0.1329], ["Si", 0.1223, 0.625, 0.1329], ["Ge", 0.3778, 0.875, 0.1329], ["Si", 0.6223, 0.125, 0.1329], ["Ge", 0.8778, 0.375, 0.1329], ["Si", 0.6223, 0.625, 0.1329], ["Ge", 0.8778, 0.875, 0.1329], ["Si", 0.0053, 0.9936, 0.0907], ["Ge", 0.2465, 0.2541, 0.089], ["Si", 0.9981, 0.5062, 0.0857], ["Ge", 0.2533, 0.7449, 0.0869], ["Si", 0.5015, 0.9979, 0.0893], ["Ge", 0.7398, 0.259, 0.0878], ["Si", 0.4983, 0.5041, 0.085], ["Ge", 0.7498, 0.7508, 0.0871], ["Si", 0.1266, 0.3832, 0.044], ["Ge", 0.3783, 0.1259, 0.0459], ["Si", 0.1252, 0.8732, 0.0444], ["Ge", 0.3789, 0.6285, 0.0368], ["Si", 0.6187, 0.3831, 0.0367], ["Ge", 0.8799, 0.1245, 0.0528], ["Si", 0.6135, 0.8681, 0.0446], ["Ge", 0.8843, 0.6434, 0.0355], ["Si", 0.017, 0.2302, 0.0112], ["Ge", 0.2317, 0.0184, 0.0014], ["Si", 0.0389, 0.7539, 0.99], ["Ge", 0.2246, 0.5161, 0.9876], ["Si", 0.5145, 0.224, 0.9995], ["Ge", 0.7331, 0.0221, 0.0087], ["Si", 0.516, 0.7469, 0.9874], ["Ge", 0.7351, 0.5359, 0.989], ["O", 0.4832, 0.5345, 0.8383], ["Al", 0.5454, 0.6819, 0.6186], ["O", 0.8271, 0.2223, 0.8923], ["O", 0.5693, 0.1039, 0.7303], ["Y", 0.901, 0.0551, 0.7642], ["O", 0.6944, 0.6193, 0.6379], ["Y", 0.7985, 0.6131, 0.8684], ["Y", 0.473, 0.5791, 0.9116], ["Al", 0.7908, 0.6851, 0.6747], ["O", 0.2663, 0.7089, 0.495], ["O", 0.2979, 0.6266, 0.7107], ["O", 0.9533, 0.4079, 0.7716], ["O", 0.5085, 0.0649, 0.4847], ["O", 0.2855, 0.2531, 0.4928], ["Al", 0.0939, 0.1344, 0.8509], ["Y", 0.0788, 0.5526, 0.816], ["Al", 0.9004, 0.4591, 0.7219], ["O", 0.2721, 0.9903, 0.9481], ["O", 0.7928, 0.9889, 0.9547], ["Al", 0.4545, 0.2378, 0.7205], ["O", 0.203, 0.6611, 0.8599], ["O", 0.7365, 0.4614, 0.5504], ["O", 0.0291, 0.0022, 0.8711], ["O", 0.8448, 0.2271, 0.6033], ["Y", 0.9022, 0.3578, 0.5397], ["O", 0.3451, 0.4786, 0.9482], ["Y", 0.416, 0.9056, 0.9126], ["Y", 0.6335, 0.2025, 0.9095], ["Y", 0.024, 0.0627, 0.5715], ["O", 0.5894, 0.3176, 0.7413], ["O", 0.4653, 0.7596, 0.8655], ["Y", 0.0808, 0.8128, 0.8803], ["Al", 0.2172, 0.3037, 0.5415], ["O", 0.8266, 0.1082, 0.7003], ["Y", 0.8924, 0.935, 0.6632], ["Al", 0.702, 0.2126, 0.7192], ["O", 0.535, 0.5677, 0.7498], ["O", 0.1075, 0.1275, 0.9875], ["O", 0.3723, 0.3292, 0.86], ["O", 0.038, 0.4884, 0.4903], ["O", 0.9264, 0.2542, 0.9711], ["O", 0.7424, 0.1745, 0.7777], ["O", 0.4838, 0.5844, 0.6588], ["Al", 0.562, 0.1549, 0.7886], ["O", 0.6045, 0.6501, 0.4614], ["Y", 0.2928, 0.8361, 0.6071], ["O", 0.2191, 0.8764, 0.6713], ["O", 0.0417, 0.6622, 0.7602], ["O", 0.8757, 0.3734, 0.4583], ["Y", 0.1958, 0.0567, 0.6975], ["Y", 0.9474, 0.2474, 0.6665], ["Al", 0.4232, 0.6797, 0.7426], ["Al", 0.3042, 0.2736, 0.8136], ["O", 0.5841, 0.1632, 0.5813], ["O", 0.2396, 0.9688, 0.7597], ["Y", 0.8636, 0.7544, 0.7666], ["O", 0.5999, 0.0018, 0.8922], ["O", 0.9746, 0.5116, 0.5803], ["Al", 0.3524, 0.5147, 0.6769], ["O", 0.1296, 0.6478, 0.9746], ["Y", 0.6274, 0.8722, 0.8295], ["O", 0.6972, 0.6898, 0.8081], ["Al", 0.5988, 0.5668, 0.8005], ["O", 0.2364, 0.4597, 0.5489], ["O", 0.4487, 0.2298, 0.953], ["O", 0.0651, 0.1979, 0.7262], ["O", 0.0056, 0.4393, 0.6809], ["O", 0.6268, 0.2475, 0.6613], ["O", 0.9871, 0.9029, 0.7274], ["Y", 0.8071, 0.6292, 0.5756], ["O", 0.5946, 0.2388, 0.8385], ["O", 0.3209, 0.7175, 0.7841], ["O", 0.7064, 0.0111, 0.6354], ["O", 0.4106, 0.6531, 0.5812], ["O", 0.8, 0.3448, 0.7052], ["Al", 0.532, 0.3846, 0.8513], ["O", 0.8084, 0.5885, 0.7191], ["O", 0.6921, 0.4582, 0.8251], ["O", 0.1935, 0.9697, 0.5653], ["O", 0.0686, 0.2446, 0.5471], ["Al", 0.3263, 0.7404, 0.8381], ["O", 0.4043, 0.2234, 0.7748], ["O", 0.9178, 0.7195, 0.6436], ["Y", 0.9605, 0.0843, 0.9307], ["O", 0.755, 0.8221, 0.6996], ["Y", 0.279, 0.3036, 0.9222], ["O", 0.629, 0.7333, 0.5674], ["Al", 0.3208, 0.9999, 0.807], ["O", 0.934, 0.7216, 0.5299], ["Y", 0.1109, 0.6272, 0.5322], ["Y", 0.4716, 0.7277, 0.5199], ["Al", 0.7031, 0.1679, 0.6201], ["Al", 0.6897, 0.903, 0.924], ["O", 0.0959, 0.2265, 0.8964], ["Al", 0.8769, 0.8634, 0.5187], ["Y", 0.8136, 0.3063, 0.8257], ["O", 0.241, 0.1306, 0.8292], ["O", 0.5804, 0.4015, 0.9045], ["Y", 0.3355, 0.0555, 0.5267], ["O", 0.1328, 0.4184, 0.9495], ["O", 0.7913, 0.9195, 0.794], ["O", 0.3657, 0.1449, 0.6828], ["O", 0.6344, 0.1407, 0.9856], ["O", 0.9367, 0.462, 0.8572], ["O", 0.4914, 0.4737, 0.4923], ["O", 0.2759, 0.8935, 0.8493], ["Y", 0.07, 0.5773, 0.6359], ["O", 0.4383, 0.9013, 0.5523], ["O", 0.4672, 0.4074, 0.5875], ["Y", 0.5877, 0.3452, 0.5357], ["O", 0.7364, 0.2433, 0.5017], ["O", 0.4833, 0.0163, 0.8097], ["O", 0.3906, 0.8788, 0.46], ["O", 0.7431, 0.8387, 0.4894], ["O", 0.9774, 0.9633, 0.4924], ["O", 0.1434, 0.0962, 0.4596], ["O", 0.5143, 0.8374, 0.6334], ["Y", 0.6283, 0.9359, 0.5773], ["Y", 0.9605, 0.3844, 0.9205], ["O", 0.573, 0.8654, 0.9587], ["O", 0.2567, 0.4879, 0.6342], ["Y", 0.4357, 0.2463, 0.6251], ["O", 0.4969, 0.8138, 0.7354], ["O", 0.9968, 0.1897, 0.8098], ["O", 0.1661, 0.6983, 0.5934], ["O", 0.0345, 0.0724, 0.6427], ["O", 0.8494, 0.9419, 0.5668], ["O", 0.6065, 0.6315, 0.9701], ["O", 0.1837, 0.3635, 0.7961], ["Y", 0.6145, 0.4592, 0.694], ["Al", 0.0625, 0.2915, 0.7711], ["Y", 0.5799, 0.9278, 0.6934], ["O", 0.4033, 0.737, 0.9517], ["Y", 0.1789, 0.7865, 0.7346], ["O", 0.3094, 0.2048, 0.573], ["O", 0.7318, 0.7927, 0.8887], ["O", 0.0097, 0.8339, 0.9474], ["Al", 0.3433, 0.5071, 0.5867], ["O", 0.9547, 0.7076, 0.8412], ["O", 0.8115, 0.5188, 0.9384], ["O", 0.4176, 0.3733, 0.6891]]}, "definitions": "The barrier for holes is the channel's valence edge less the insulator's, and that for electrons is the insulator's conduction edge less the channel's. By our own rule, the glass's valence edge passes over one filled level for every 20 anions, which in oxides usually puts it 0.2 to 0.7 eV under the highest, and with nitrogen can put it further. Its conduction edge passes over up to as many empty levels that are spread over fewer than ten atoms.", "run_times": ["r²SCAN and HSE06 on the channel's crystal in our DFT code (8 atoms): 40 s on 16 vCPUs (AMD EPYC).", "melt, quench and vibrations of the glass with PET-MAD, 6 runs (105 atoms): 1,989 to 2,184 s each on 4 vCPUs (AMD EPYC).", "r²SCAN relaxation of the glass in our DFT code, 6 runs (105 atoms): 94 to 702 s each on 16 vCPUs (AMD EPYC, Intel Xeon).", "levels of the glass in our DFT code, once with HSE06 and twice with dielectric-dependent PBE0, 6 runs (105 atoms): 182 to 399 s each on 16 vCPUs (AMD EPYC, Intel Xeon).", "melt and quench of the insulator on the channel with PET-MAD, 10 runs (229 atoms): 606 to 3,458 s each on 16 vCPUs (AMD EPYC, Intel Xeon).", "r²SCAN relaxation of the stack in our DFT code, 10 runs (229 atoms): 136 to 400 s each on 16 vCPUs (AMD EPYC, Intel Xeon)."]}